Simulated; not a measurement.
{"formula": "CoNiPd4", "space_group": "C2/m", "property": "a calculation that gave no result", "of": {"calculation": "small strains"}, "method": {"name": "small strains, for the crystal as relaxed in r²SCAN", "program": "The DFT code for the ground state"}, "notes": ["The remaining notes are on the crystal's structure and ground state.", "r²SCAN puts the magnetic metals Cr, Fe and Co too low in energy beside many of their compounds, so one that has been made can seem unstable, most of all where that element is among its competing phases.", "r²SCAN can give a metal moments that are too large, or that the real one lacks, and can choose the wrong order."], "caution": "The crystal's structure or ground state is in some doubt; see the notes after the results.", "structure": {"cell": {"a": 13.741, "b": 2.729, "c": 4.727, "beta": 109.98}, "sites": [["Co", "2a", 0, 0, 0], ["Ni", "2d", 0, 0.5, 0.5], ["Pd", "4i", 0.1591, 0, 0.8252], ["Pd", "4i", 0.3414, 0, 0.6736]], "relaxed_in": "r²SCAN", "starting_structure": "a calculated one from the Alexandria database"}, "ground_state": {"method": "r²SCAN", "program": "dft", "energy_above_hull_meV_per_atom": 32, "magnetic_order": "antiferromagnetic"}, "notes_on_the_results": {"notes": ["A strained cell's electrons did not reach self-consistency.", "The remaining notes are on the crystal's structure and ground state.", "Another structure of this formula, one built by analogy with a form of NiPd₄Al, in space group Cmmm, lies 29 meV per atom below the crystal."]}, "run_times": {"this_calculation": ["r²SCAN relaxation in a fixed cell for the elastic constants, 7 runs (12 atoms, 792 k-points, spin-polarised): from 4.8 min to 32 min (both of those: 3 steps) on 16 vCPUs (Intel Xeon), summing to 74 min.", "r²SCAN relaxation in a fixed cell for the elastic constants, 7 runs (12 atoms, 792 k-points, spin-polarised, 3 steps): 46 s to 2.0 min each on 16 vCPUs (Intel Xeon), summing to 10 min.", "r²SCAN relaxation in a fixed cell for the elastic constants, with its SCF unconverged, 5 runs (12 atoms, 792 k-points, spin-polarised): 5.3 to 18 min each on 16 vCPUs (Intel Xeon), summing to 55 min.", "Together these used 37 vCPU-hours."]}}